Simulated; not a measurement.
{"formula": "V6SnGe", "space_group": "Pm-3", "property": "electric field gradients and quadrupole couplings", "method": {"name": "r²SCAN", "program": "dft", "known_error": "In our tests on 74 crystals, none a known magnet or with a U, 83 quadrupole couplings lay typically 10% from the measured ones, but small ones can be far off, and in four salts with nearly degenerate d orbitals Fe's Mössbauer splittings were mostly 1.6 to 3 times too large."}, "notes": ["The gradients are for atoms at rest. Vzz is the tensor's principal value of largest size. A coupling is the size of eQVzz/h, for the isotope's tabulated quadrupole moment Q (Stone, IAEA, INDC(NDS)-0833, 2021).", "Spin–orbit coupling is left out, which can move the gradients at and beside Sn. In our tests it moved some heavy elements' by next to nothing, and Bi's in Bi₂Se₃ by over half."], "caution": "Some of these results are doubtful; see the notes after them.", "structure": {"cell": {"a": 4.844}, "sites": [["V", "6f", 0.262, 0, 0.5], ["Sn", "1a", 0, 0, 0], ["Ge", "1b", 0.5, 0.5, 0.5]], "relaxed_in": "r²SCAN", "starting_structure": "a calculated one from the Open Quantum Materials Database"}, "values": {"sites": {"V": {"Vzz_1e21_V_per_m2": -0.64, "asymmetry": 0.2, "isotope": "51V", "quadrupole_coupling_size_MHz": 0.805, "highest_NQR_line_MHz": 0.172}, "Sn": {"Vzz_1e21_V_per_m2": -0.38, "asymmetry": 0.51}, "Ge": {"Vzz_1e21_V_per_m2": -0.34, "asymmetry": 0.35, "isotope": "73Ge", "quadrupole_coupling_size_MHz": 1.59, "highest_NQR_line_MHz": 0.262}}}, "ground_state": {"method": "r²SCAN", "program": "dft", "energy_above_hull_meV_per_atom": 40, "magnetic_order": "ferrimagnetic"}, "notes_on_the_results": {"notes": ["By Löwdin's projections, V's d orbitals hold 4.05 electrons, and dxy + dx²−y² − (dxz + dyz)/2 − dz² is +0.07, with z along the axis of Vzz. These counts move charge from anions to cations, so they compare only between sites with like neighbours, and to about 0.03 electron. A positive imbalance makes Vzz more positive, but uneven p orbitals, which aren't counted, often outweigh it.", "At Sn and Ge, a coarser mesh of k-points may change the gradient by up to a quarter, or by 0.04 × 10²¹ V/m² where it is small.", "The gradients are those of the magnetic state, whose order, uneven filling of the orbitals or slight distortion can give a site a gradient or an asymmetry that the structure's symmetry forbids. Where it makes a site's atoms differ, the largest is given. Vzz runs from −0.64 to +0.57 at V. An NQR line leaves out the hyperfine field of that order, which would split it.", "The remaining notes are on the crystal's structure and ground state.", "DFT often gives a metal weak moments that the real one lacks, so this one's may not be real.", "In its magnetic order, a distortion strains the crystal by up to 0.3% and shifts atoms by up to 0.02 Å, which is averaged out in the structure that is given."]}, "run_times": {"this_property": ["r²SCAN single point with electric field gradients, 2 runs (16 atoms, spin-polarised): 70 s (350 k-points) and 2.8 min (900 k-points) on 16 vCPUs (AMD EPYC).", "r²SCAN single point (16 atoms, 432 k-points, spin-polarised): 1.8 min on 16 vCPUs (AMD EPYC).", "Together these used 91 vCPU-minutes."]}}